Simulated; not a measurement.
{"formula": "ScNbIr2Bi2", "space_group": "Pmn2_1", "property": "Bader charges", "method": {"name": "r²SCAN, with Bader's analysis of the density", "program": "our DFT code", "known_error": "In our tests on over 100 crystals, our DFT code's and VASP's mean charges of an element differed by 0.01 e in the median, and by about 0.3 e at most, in perchlorates, where our DFT code's match a calculation with all the electrons."}, "notes": ["Sites are numbered by element in the order of the structure's list, and are given only where an element's atoms differ by 0.05 e or more.", "A Bader charge is not an oxidation state: in a salt it's usually smaller, and in an alloy it also counts how the atoms share the space.", "Our own script averages the atoms' charges, and gives any maximum of the density on a bond between two like atoms of a non-metal or metalloid to those atoms.", "The values leave out spin–orbit coupling.", "The remaining notes are on the crystal's structure and ground state.", "Without spin–orbit coupling, the gap in r²SCAN of a compound of Pb, Bi or Po can be far wider than the real one, as it is in PbTe and Bi₂Te₃."], "structure": {"cell": {"a": 4.511, "b": 9.007, "c": 6.37}, "sites": [["Sc", "2a", 0, 0.1249, 0], ["Nb", "2a", 0, 0.6229, 0.023], ["Ir", "2a", 0, 0.3871, 0.2813], ["Ir", "2a", 0, 0.8603, 0.2437], ["Bi", "2a", 0, 0.1185, 0.4969], ["Bi", "2a", 0, 0.6327, 0.5292]], "relaxed_in": "r²SCAN", "starting_structure": "a calculated one from the Open Quantum Materials Database"}, "values": {"mean_charges_e": {"Sc": 1.59, "Nb": 1.39, "Ir": -1.55, "Bi": 0.06}, "charges_of_unlike_sites_e": {"Ir1": -1.49, "Ir2": -1.61, "Bi1": 0.0, "Bi2": 0.12}, "mean_basin_volumes_Å3": {"Sc": 11.6, "Nb": 15.6, "Ir": 25.5, "Bi": 25.7}}, "ground_state": {"method": "r²SCAN", "program": "our DFT code", "energy_above_hull_meV_per_atom": 24, "magnetic_order": "none"}, "run_times": {"this_property": ["Our DFT code, r²SCAN single point with Bader charges (12 atoms, 140 k-points): 57 s on 4 vCPUs (AMD EPYC)."]}}